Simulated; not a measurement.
{"material": "amorphous Ge₄₆Se₅₄", "family": "selector and phase-change alloys", "design": {"base": "Ge", "second": "Se", "second_percent": 54, "third": null, "third_percent": 0, "fourth": null, "fourth_percent": 0}, "nominal_atomic_percent": {"Ge": 46.0, "Se": 54.0}, "method": "A learned potential (a NEP) cooled 6 melts of about 100 atoms (starting temperature 1200 K) at 0.7 K/ps, under 0.3 GPa, and another, PET-MAD, annealed them. r²SCAN+rVV10 then relaxed each glass's atoms and volume at 0 K. The melts were cooled under a load, which was chosen to bring six trial glasses near their measured densities. So fast a quench leaves more disorder than a real glass has, and the composition may really crystallise or unmix. VASP then calculated the cells in r²SCAN+rVV10 at one k-point, without spin. A cell counts as relaxed if no force is over 0.15 eV/Å. A learned potential proposes how the ions follow a strain or a field, and directions in which it slides are pinned. That can leave one cell's modulus a fifth too high. The moduli are Voigt's averages, an upper bound. Neighbours are counted within 0.4 Å of the sum of their covalent radii but not across four-membered rings, and their means are over the atoms. The mean bond length averages each kind of bond's median. The formation energy is from the elements' crystals and molecules, whose runs had their own cutoff and k-meshes, with no correction. The electrons' responses are plain r²SCAN's. The spectrum is of independent electrons on a finer mesh, with the empty bands raised by HSE06's shift. Tauc's line is fitted where α is 100,000 to 400,000 per cm. The index is at 1550 nm, from that spectrum alone. The index leaves out the defects' absorption, below the Tauc gap or under 0.25 eV in r²SCAN. A nearly gapless cell's index can be a fifth from the others'.", "check_against_measurements": {"summary": "Against measurements on chalcogenide films and glasses, this method's mean error, and its root-mean-square error in a change, were: density 3% low and 4% (32 cases, and 1 with no value); Young's modulus 14% low and 20% (32 cases); index 7% high and 11% (18 cases); dielectric constant κ 4% high and 24% (8 cases, and 2 with no value); Tauc gap 22% low and 29% (27 cases). Over amorphous materials of all sorts, they were 1% high and 2% for 50 bond lengths, and 1% high and 13% for 53 coordination numbers. Between like materials the Tauc gap did no better than predicting no change. There were too few cases to judge dielectric constant κ. No formation energy or thermal conductivity was compared.", "properties": {"density": {"bar": "met", "least_change_taken_as_resolved": "10%"}, "Young's modulus": {"bar": "missed, with an error in a change of 20%, against a bar of 13% and 44% for predicting no change", "least_change_taken_as_resolved": "22%"}, "refractive index": {"bar": "missed, with an error in a change of 11%, against a bar of 3.5% and 22% for predicting no change", "least_change_taken_as_resolved": "13%"}, "mean bond length": {"bar": "missed, with an error in a change of 2.7% among films, against a bar of 2% and 22% for predicting no change", "least_change_taken_as_resolved": "4%"}, "mean coordination number": {"bar": "missed, with an error in a change of 13% (15% among films), against a bar of 10% and 69% for predicting no change", "least_change_taken_as_resolved": "17%"}}, "failed": {"Tauc gap, between like materials": "an error in a change of 29%, against a bar of 9% and 24% for predicting no change"}}, "remarks": ["Tauc's line is fitted to the cells' mean r²SCAN spectrum of independent electrons, raised by that much, where α is 100,000 to 400,000 cm⁻¹."], "density_g_per_cm3": {"mean": 4.666, "standard_error": 0.021, "cells": 6}, "youngs_modulus_gpa": {"mean": 26.624, "standard_error": 1.183, "cells": 6}, "refractive_index": {"mean": 3.216, "standard_error": 0.032, "cells": 4}, "static_dielectric_constant": {"mean": 17.777, "standard_error": 0.806, "cells": 4}, "tauc_gap_ev": {"mean": 0.988, "standard_error": 0.095, "cells": 4}, "mean_coordination": {"mean": 2.887, "standard_error": 0.011, "cells": 6}, "mean_bond_length_angstrom": {"mean": 2.462, "standard_error": 0.017, "cells": 6}, "formation_energy_ev_per_atom": {"mean": -0.146, "standard_error": 0.002, "cells": 6}, "reuss_lower_bound_on_youngs_modulus_gpa": 23.824, "neighbours": {"Ge": {"Ge": {"number": 0.746, "median_distance_angstrom": 2.542}, "Se": {"number": 2.764, "median_distance_angstrom": 2.451}}, "Se": {"Ge": {"number": 2.355, "median_distance_angstrom": 2.451}}}, "spectrum": {"note": "Near and below the gap it includes the defect states that so fast a quench leaves.", "photon_energy_ev": [0.5, 1.0, 1.5, 2.0, 2.5, 3.0, 3.5, 4.0], "epsilon_2": [0.0, 0.255, 2.684, 4.696, 6.539, 8.037, 9.396, 10.628]}, "notes_on_the_results": {"remarks": ["HSE06's highest filled and lowest empty levels at Γ, which may be a defect's, lie 1.04, 0.97, 1.37, 0.98 eV apart in the cells. It puts the six levels on each side of the gap 0.40 eV further apart, on average, than r²SCAN does.", "The cells' own indices are 3.239, 3.263, 3.118, 3.243, and those cells' mean density is 4.668 g/cm³."]}, "run_times": ["melt and quench on a learned NEP in LAMMPS, and an anneal on PET-MAD-S 1.6, 6 runs (100 atoms): 756 to 1,267 s each on 4 vCPUs (AMD EPYC, Intel Xeon).", "r²SCAN+rVV10 relaxation in VASP, 6 runs (100 atoms): 321 to 1,048 s each on 16 vCPUs (AMD EPYC, Intel Xeon).", "r²SCAN response to a field in VASP, 4 runs (100 atoms): 1,077 to 2,839 s each on 16 vCPUs (AMD EPYC, Intel Xeon).", "r²SCAN+rVV10 force constants in VASP, 4 runs (100 atoms): 495 to 800 s each on 16 vCPUs (AMD EPYC).", "r²SCAN+rVV10 elastic constants in VASP, 6 runs (100 atoms): 774 to 1,300 s each on 16 vCPUs (AMD EPYC, Intel Xeon).", "HSE06 levels in VASP, 4 runs (100 atoms): 120 to 231 s each on 16 vCPUs (AMD EPYC, Intel Xeon).", "r²SCAN optical spectrum in VASP, 4 runs (100 atoms): 420 to 1,286 s each on 16 vCPUs (AMD EPYC, Intel Xeon)."]}